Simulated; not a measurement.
{"formula": "CuCrSnS4", "space_group": "Imma", "property": "lattice thermal conductivity", "of": {"temperature_K": 300}, "method": {"name": "the phonons' Boltzmann equation with three-phonon, four-phonon and isotope scattering but none by spins, and wave-like tunnelling between branches, on forces from r²SCAN", "program": "The DFT code, phono3py 4.13 and FourPhonon 1.3, with our own scripts for the force constants", "known_error": "In our test of r²SCAN near 300 K on 44 crystals that are bonded in three dimensions, it lay typically 13% above single crystals' measured values and 50% above polycrystals', and one in ten was off by a factor of 2. None of those was a metal or a magnet, or held hydrogen."}, "notes": ["The crystal is taken as perfectly ordered, and any mixing of its elements on one kind of site, as in a solid solution, would usually lower the conductivity, and greatly if their masses differ widely.", "The conductivity is a mean over directions, for the perfect lattice as it is at 0 K, whether or not that survives to this temperature.", "The force constants were fitted to the forces in 50 randomly displaced supercells, with Born charges found by perturbation theory with PBEsol+U, on the crystal as relaxed in that, with a U of 2.8 eV on Cr.", "The forces are those of the antiferromagnetic state that was calculated, at 0 K. Heat that the spins carry is left out, and so is their scattering of phonons. That scattering would lower the lattice's part, above all where the spins are disordered. In our test at 300 K, MnF₂, MnO and MnTe, and NiO and Fe₂O₃ with a U, came out at 0.7 to 1.4 times their measured conductivities, but Cr₂O₃ at 3.4 times.", "The strongest bonds set the cubic forces' share, which says little of a loosely held atom.", "The carriers' medians are weighted by the heat that each mode carries, and that of the free path needn't be the product of the other two. These medians follow whichever modes still carry the heat, so more scattering can raise them.", "Branches are counted from the lowest at each wavevector.", "The phonons' mesh has 630 wavevectors, and a listed mode's share of the heat is that of all its equivalent wavevectors together. The modes nearest Γ also stand for the longer waves that the mesh misses, so their shares, and those of the lowest frequencies, depend on the mesh.", "Tunnelling between branches is in the conductivity, and is left out of the shares of the heat and of the medians.", "An element's sites are numbered in the order in which the structure lists them.", "The heat capacity and the diffusivity too are the vibrations' alone.", "Wavevectors q are in the reciprocal axes of the conventional cell.", "The values leave out spin–orbit coupling.", "The remaining notes are on the crystal's structure and ground state.", "r²SCAN can choose the wrong magnetic order, or give one to a crystal that really has none."], "caution": "The crystal's structure or ground state is in some doubt; see the notes after the results.", "structure": {"cell": {"a": 7.147, "b": 7.283, "c": 10.155}, "sites": [["Cu", "4e", 0, 0.25, 0.6331], ["Cr", "4c", 0.25, 0.25, 0.25], ["Sn", "4a", 0, 0, 0], ["S", "8h", 0, 0.0213, 0.25], ["S", "8i", 0.2487, 0.25, 0.4891]], "relaxed_in": "r²SCAN", "starting_structure": "a calculated one from the Materials Project"}, "values": {"conductivity_W_per_m_K": 8.5, "conductivity_by_axis_W_per_m_K": {"a": 8.9, "b": 8.4, "c": 8.3}, "isotopically_pure_conductivity_W_per_m_K": 8.6, "conductivity_in_100_nm_grains_W_per_m_K": 3.5, "conductivity_by_axis_within_one_100_nm_grain_W_per_m_K": {"a": 3.8, "b": 3.6, "c": 3.1}, "frequency_below_which_heat_is_carried_in_100_nm_grains_cm-1": {"50%": 60, "90%": 156}, "percent_of_heat_by_the_lowest_three_branches_in_100_nm_grains": 72, "lattice_thermal_diffusivity_mm2_per_s": 4.3, "isochoric_heat_capacity_MJ_per_m3_K": 1.97, "heat_carriers": {"median_free_path_nm": 190, "median_speed_km_per_s": 2.9, "median_lifetime_ps": 50, "percent_of_heat_capacity_that_carries_half_the_heat": 0.34}, "frequency_below_which_heat_is_carried_cm-1": {"50%": 43, "90%": 94}, "percent_of_heat_by_frequency_cm-1": {"0 to 20": 7, "20 to 40": 40, "40 to 60": 30, "60 to 80": 12, "80 to 100": 2, "100 to 120": 2, "120 to 140": 2, "140 to 160": 2, "over 160": 4}, "percent_of_heat_by_branch": {"1": 30, "2": 38, "3": 20, "4": 1, "5": 1, "6": 0, "7 to 42": 9}, "modes_that_carry_the_most_heat": [{"branch": 2, "at": "q = (0, 0, 1/5)", "equivalent_wavevectors": 2, "frequency_cm-1": 23, "speed_km_per_s": 3.3, "lifetime_ps": 300, "percent_of_heat": 3.9}, {"branch": 3, "at": "q = (1/9, 0, 0)", "equivalent_wavevectors": 2, "frequency_cm-1": 29, "speed_km_per_s": 5.5, "lifetime_ps": 140, "percent_of_heat": 3.5}, {"branch": 2, "at": "q = (1/9, 0, 0)", "equivalent_wavevectors": 2, "frequency_cm-1": 18, "speed_km_per_s": 3.4, "lifetime_ps": 330, "percent_of_heat": 3.3}, {"branch": 2, "at": "q = (0, 1/7, 0)", "equivalent_wavevectors": 2, "frequency_cm-1": 22, "speed_km_per_s": 3.4, "lifetime_ps": 220, "percent_of_heat": 3.0}, {"branch": 1, "at": "q = (1/9, 1/7, 0)", "equivalent_wavevectors": 4, "frequency_cm-1": 28, "speed_km_per_s": 3.2, "lifetime_ps": 150, "percent_of_heat": 3.0}, {"branch": 2, "at": "q = (1/9, 1/7, 1/5)", "equivalent_wavevectors": 8, "frequency_cm-1": 36, "speed_km_per_s": 3.2, "lifetime_ps": 83, "percent_of_heat": 2.9}, {"branch": 3, "at": "q = (0, 0, 1/5)", "equivalent_wavevectors": 2, "frequency_cm-1": 36, "speed_km_per_s": 5.3, "lifetime_ps": 78, "percent_of_heat": 2.7}, {"branch": 2, "at": "q = (1/9, 0, 1/5)", "equivalent_wavevectors": 4, "frequency_cm-1": 26, "speed_km_per_s": 3.0, "lifetime_ps": 150, "percent_of_heat": 2.6}], "heat_capacity_weighted_anharmonic_linewidth_percent_of_frequency": 1.4, "cubic_forces_at_classical_thermal_displacements_percent_of_harmonic": 17, "four_phonon_percent_of_heat_carrying_phonons_scattering": 8, "tunnelling_percent_of_conductivity": 2}, "ground_state": {"method": "r²SCAN", "program": "dft", "energy_above_hull_meV_per_atom": 0, "magnetic_order": "antiferromagnetic"}, "notes_on_the_results": {"notes": ["The conductivity would be 9% higher without four-phonon scattering, and unchanged in the relaxation-time approximation.", "Our own correction for the longest sound waves, which phono3py's mesh samples poorly, gives 18% of the conductivity.", "The grains' walls are taken to scatter every phonon. The conductivity in grains includes 0.18 W/(m K) of tunnelling, which was calculated again with the walls' scattering added to the modes' widths. The values by axis within one grain include tunnelling.", "By the fitted force constants, the lowest optical mode at Γ is 76 cm⁻¹, moving the atoms mostly along a, with 82% of its kinetic energy on Sn and 15% on S (13% on S2); and the lowest mode of the waves that double the cell, at q = (1/2, 0, 1/2), is 58 cm⁻¹, moving the atoms mostly along b, with 66% of its kinetic energy on Sn and 23% on S (18% on S2). A mode can be low because its atoms are heavy, so these shares needn't show which atom is held most loosely.", "A separate calculation of its harmonic spectrum, by frozen waves, found no imaginary mode at its own wavevectors.", "The remaining notes are on the crystal's structure and ground state.", "Without a U, the gap in r²SCAN of a compound with moments on an open d shell can be several times too narrow."]}, "run_times": {"this_property": ["Drawing of randomly displaced supercells: 2 s on 4 vCPUs (AMD EPYC).", "r²SCAN single point, 54 runs (spin-polarised): from 22 s (84 atoms, 4 k-points) to 3.5 min (140 atoms, 12 k-points) on 16 vCPUs, summing to 66 min.", "PBEsol+U single point, 6 runs (28 atoms, 24 k-points, spin-polarised): 22 to 27 s each on 4 vCPUs (AMD EPYC), summing to 2.5 min.", "PBEsol+U single point, 2 runs (28 atoms, spin-polarised): 21 s (90 k-points) and 28 s (128 k-points) on 16 vCPUs (AMD EPYC).", "PBEsol+U search for the lowest filling of the orbitals (28 atoms, 4 k-points, spin-polarised, light settings): 11 s on 4 vCPUs (AMD EPYC).", "PBEsol+U relaxation (28 atoms, 36 k-points, spin-polarised, 5 steps): 19 s on 16 vCPUs (AMD EPYC).", "PBEsol+U single point with band energies, 2 runs (28 atoms, 90 k-points, spin-polarised): 28 s (bands at 5 k-points) and 50 s (bands at 70 k-points) on 16 vCPUs (AMD EPYC).", "PBEsol+U DFPT permittivity and Born charges with their ground state (28 atoms, 90 k-points, 224-point k-mesh for the density and further k-points of its own for the field's response, spin-polarised): 12 min on 32 vCPUs (Intel Xeon).", "phono3py and FourPhonon, phonon Boltzmann transport with three-phonon scattering and randomly sampled four-phonon processes, after a fit of force constants to given forces (14 atoms, 630 three-phonon q-points): 4.4 min on 16 vCPUs (AMD EPYC).", "Together these used 26 vCPU-hours."]}}